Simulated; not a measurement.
{"conductor": "CuAl2 (θ phase)", "boundary": "Σ5 (310)[001] symmetric tilt boundary", "disorientation_deg": 36.9, "guest": "C as an interstitial", "series": ["The resistance that guests add to the Σ5 (310)[001] symmetric tilt boundary of CuAl2 (θ phase)", "The resistance that C adds to conductors' grain boundaries"], "method": "Landauer transmission at zero bias between two semi-infinite perfect crystals, from plane-wave PAW DFT in our DFT code, in r²SCAN, PBEsol and LAK (the meta-GGA of Lebeda, Aschebrock and Kümmel), all on one structure. The junction's potential comes from a slab of 163 atoms, with about 15 Å or more of each crystal, k-points that span 38 Å or more, a Gaussian smearing of 0.1 eV and no search for lower electronic states. Each crystal's potential comes from a bulk run of its own. The plane waves fade out smoothly around 450 eV in r²SCAN, 390 eV in PBEsol and 570 eV in LAK. The conductance per area, G, is averaged over the electrons' energies at 300 K, with the atoms at rest, and is summed over 875 inequivalent k-points in r²SCAN, which the program refined. With G₁ and G₂ the perfect crystals' ballistic conductances, the specific resistance is 1/G − (1/G₁ + 1/G₂)/2, a formula that takes the arriving electrons' directions to be randomised. 1 fΩ m² is 10⁻¹⁵ Ω m². Those sizes and methods are of the cell with 2.2 guests per nm². The clean boundary has the same cutoffs, in its own repeat.", "structure_found_by": "The clean boundary is flat, ordered and at 0 K. 829 trials on interatomic potentials, ranked by the learned potential PET-MAD, proposed its forms, at the crystal's own composition. r²SCAN relaxed the best in a periodic bicrystal, whose boundaries are about 13 Å apart, and this is the lowest that ended soundly, or the simplest that ties with it. It was then set between two perfect crystals at r²SCAN's lattice, which were held at the offset of that bicrystal's grains, and r²SCAN relaxed the 21 Å between them again, in a slab with about 7 Å or more of each. At 1.1 guests per nm², a learned potential proposed the guest's sites, r²SCAN relaxed 6 of them, and the lowest sound one was taken. Each denser cell starts from that site in a smaller repeat, with no new search, so it needn't be the lowest form at its coverage, and whether it would form wasn't calculated. Every cell was relaxed as a bicrystal with guests at one of its two boundaries, whose grains could part and slide, and then between perfect crystals as the clean one was. The guests are an ordered array, and not a random one. The dilute guest had no moment over 0.1 μB, so no cell has spin.", "tests": "On 15 ordered grain boundaries in 11 conductors, 25 Å of each crystal in the slab changed the resistance by at most 0.5%. Relaxing a region about 10 Å thicker around each of those boundaries changed its resistance by at most 2%. As a second code, SIESTA with TBtrans repeated 200 of our smaller ordered boundaries in PBEsol, on the same structures and by the same formula. Of those, 95 had a guest, and 183 were drawn at random. It gave no result on 2 more. Our DFT code's whole resistance differed from SIESTA's by a median 1.3%, and by at most 20%. In seven null tests, in which the guest was the host's own atom in a shaken supercell, the resistance came within 1.5% of the clean boundary's, and our margin for a real change is twice that. Without the refined run, what the guests add in the main method moved by a median 0.2% of the clean boundary's resistance, and by at most 3%, in 51 cells of 19 cases. A null test at copper's coherent twin was then 3.6% off, so without that run the margin is 7% at a boundary that reflects under a tenth.", "lab_check": "We found no usable measurement of what a known amount of an impurity adds to a boundary's resistance. On elemental metals' clean boundaries this method missed its lab check, as in earlier studies, since real polycrystals resisted up to several times as much.", "doubts": ["Some of these results are doubtful; see the notes after them."], "the_dilute_site": {"about": "In r²SCAN, PBEsol and RPBE, on r²SCAN's structures, scaled to each method's lattice, at a fixed length and at 0 K. A negative energy favours the boundary over the guest's lowest such site in the bulk. In 20 tests, twice the area moved such an energy by about 0.04 eV on average (3 to 6% of the mean size), and by 0.2 eV at most. The lab check above isn't of these energies.", "sort": "an added atom", "distance_from_the_boundary's_plane_A": 0.73}, "by_coverage": [{"guests_per_nm2": 1.1, "guests'_spacing_along_their_rows_and_between_those_A": [9.6, 9.5], "doubts": ["Some of these results are doubtful; see the notes after them."], "results": {"r²SCAN": {"specific_resistance_fOhm_m2": 0.717, "conductance_per_fOhm_m2": 0.5564, "perfect_crystal's_ballistic_conductance_per_fOhm_m2": 0.926, "percent_of_channels_reflected": 39.9, "program's_estimate_of_the_k_sum's_error_in_the_conductance_percent": 0.9}, "PBEsol": {"specific_resistance_fOhm_m2": 0.672, "conductance_per_fOhm_m2": 0.5827, "perfect_crystal's_ballistic_conductance_per_fOhm_m2": 0.957, "percent_of_channels_reflected": 39.1, "program's_estimate_of_the_k_sum's_error_in_the_conductance_percent": 0.7}, "LAK": {"specific_resistance_fOhm_m2": 0.742, "conductance_per_fOhm_m2": 0.5431, "perfect_crystal's_ballistic_conductance_per_fOhm_m2": 0.909, "percent_of_channels_reflected": 40.3, "program's_estimate_of_the_k_sum's_error_in_the_conductance_percent": 0.8}}, "clean_boundary's_specific_resistance_fOhm_m2": {"r²SCAN": 0.502, "PBEsol": 0.447, "LAK": 0.524}, "added_resistance_fOhm_m2": {"r²SCAN": 0.215, "PBEsol": 0.224, "LAK": 0.218}, "added_as_percent_of_the_clean": {"r²SCAN": 43, "PBEsol": 50, "LAK": 42}, "agreement": "All 3 methods with a value have it raise the resistance, by 42% to 50%.", "in_r²SCAN": {"guest's_neighbours_within_1.25_times_its_shortest_bonds_A": {"Al": [1.99, 1.99, 2.01, 2.05, 2.07]}, "widening_over_the_clean_boundary_A": 0.07, "grains'_slide_from_the_start_A": 0.07, "largest_change_in_a_distance_under_3.5_A_from_the_start_A": 0.03, "guest's_Bader_charge_e": "left out, as the program doubted its basins"}, "notes_on_the_results": {"doubts": ["In r²SCAN and PBEsol and LAK this cell or the clean one lacks the second, refined self-consistent run, so their difference is less sure."]}}, {"guests_per_nm2": 2.2, "guests'_spacing_along_their_rows_and_between_those_A": [4.8, 9.5], "doubts": ["Some of these results are doubtful; see the notes after them."], "results": {"r²SCAN": {"specific_resistance_fOhm_m2": 0.89, "conductance_per_fOhm_m2": 0.5068, "perfect_crystal's_ballistic_conductance_per_fOhm_m2": 0.923, "percent_of_channels_reflected": 45.1, "program's_estimate_of_the_k_sum's_error_in_the_conductance_percent": 1.0}, "PBEsol": {"specific_resistance_fOhm_m2": 0.831, "conductance_per_fOhm_m2": 0.5328, "perfect_crystal's_ballistic_conductance_per_fOhm_m2": 0.956, "percent_of_channels_reflected": 44.3, "program's_estimate_of_the_k_sum's_error_in_the_conductance_percent": 0.9}, "LAK": {"specific_resistance_fOhm_m2": 0.922, "conductance_per_fOhm_m2": 0.4939, "perfect_crystal's_ballistic_conductance_per_fOhm_m2": 0.907, "percent_of_channels_reflected": 45.6, "program's_estimate_of_the_k_sum's_error_in_the_conductance_percent": 0.9}}, "clean_boundary's_specific_resistance_fOhm_m2": {"r²SCAN": 0.502, "PBEsol": 0.447, "LAK": 0.524}, "added_resistance_fOhm_m2": {"r²SCAN": 0.388, "PBEsol": 0.384, "LAK": 0.398}, "added_as_percent_of_the_clean": {"r²SCAN": 77, "PBEsol": 86, "LAK": 76}, "agreement": "All 3 methods with a value have it raise the resistance, by 76% to 86%.", "in_r²SCAN": {"guest's_neighbours_within_1.25_times_its_shortest_bonds_A": {"Al": [1.98, 1.99, 2.01, 2.05, 2.08]}, "widening_over_the_clean_boundary_A": 0.13, "grains'_slide_from_the_start_A": 0.21, "largest_change_in_a_distance_under_3.5_A_from_the_start_A": 0.14, "guest's_Bader_charge_e": -3.12}, "notes_on_the_results": {"doubts": ["In r²SCAN and PBEsol and LAK this cell or the clean one lacks the second, refined self-consistent run, so their difference is less sure."]}}], "the_boundary": {"about": "In r²SCAN, for the clean boundary in the periodic bicrystal. A bond joins unlike atoms within 3.2 Å. An atom is disturbed if its neighbours lie, as a root mean square, over a tenth of the shortest bond from their places in either grain.", "lattice_constants_A": [6.001, 6.001, 4.8], "energy_J_m2": 0.273, "excess_volume_A3_per_A2": 0.07, "repeat's_area_A2": 45.5, "the_boundary's_plane_is": "a mirror", "disturbed_atoms_per_nm2": 22.0, "net_bonds_missing_per_nm2": 0.0, "shortest_distances_A": {"bicrystal": {"Al–Al": 2.64, "Al–Cu": 2.38, "Cu–Cu": 2.35}, "bulk": {"Al–Al": 2.7, "Al–Cu": 2.56, "Cu–Cu": 2.4}}}, "structure_at_2.2_guests_per_nm2": {"guest's_place_among_the_atoms_between_counted_from_0": 30, "repeat_in_the_plane_A": [[4.7997, 0.0, 0.0], [2.3999, 9.4891, 0.0]], "lower_crystal": {"fills_the_heights_below_A": 2.873, "vectors_A": [[4.7997, 0.0, 0.0], [-2.3999, 9.4891, 0.0], [-2.3999, 3.7956, 1.8978]], "atoms_A": [["Cu", 5.977, 8.523, 3.822], ["Cu", 8.377, 8.523, 3.822], ["Al", 4.777, 5.072, 5.979], ["Al", 7.177, 10.076, 5.46], ["Al", 4.777, 8.263, 6.064], ["Al", 7.177, 6.885, 5.375]]}, "atoms_between_A": [["Al", 4.775, 3.086, 3.482], ["Al", 4.78, 6.284, 3.55], ["Cu", 5.977, 8.525, 3.81], ["Cu", 3.575, 8.52, 3.821], ["Al", 2.372, 1.266, 4.087], ["Al", 2.375, 4.458, 4.171], ["Al", 2.374, 6.883, 5.356], ["Al", 4.775, 0.578, 5.464], ["Cu", 1.171, 2.81, 5.721], ["Cu", 3.57, 2.81, 5.725], ["Al", 4.77, 5.057, 5.957], ["Al", 4.771, 8.277, 6.056], ["Al", 2.375, 1.174, 7.305], ["Al", 2.36, 4.401, 7.3], ["Cu", 5.963, 6.634, 7.569], ["Cu", 3.568, 6.633, 7.593], ["Al", 2.391, 8.871, 7.876], ["Al", 4.78, 2.508, 7.959], ["Al", 4.769, 4.97, 9.095], ["Al", 4.786, 8.158, 9.243], ["Cu", 3.601, 0.874, 9.535], ["Cu", 1.214, 0.904, 9.64], ["Al", 2.353, 3.201, 9.683], ["Al", 2.329, 6.373, 9.78], ["Al", 4.749, 2.574, 10.967], ["Al", 2.458, 8.7, 11.135], ["Cu", 3.573, 4.861, 11.285], ["Cu", 1.21, 4.723, 11.355], ["Al", 4.897, 6.919, 11.716], ["Al", 2.575, 0.753, 11.918], ["C", 3.727, 2.272, 12.671], ["Al", 4.715, 3.984, 13.304], ["Al", 2.435, 5.928, 13.378], ["Cu", 3.694, 8.315, 13.4], ["Cu", 6.098, 8.301, 13.42], ["Al", 4.979, 1.006, 13.555], ["Al", 2.35, 2.82, 13.986], ["Al", 4.859, 6.784, 15.058], ["Al", 2.45, 0.319, 15.139], ["Cu", 1.2, 4.564, 15.37], ["Cu", 3.579, 4.602, 15.406], ["Al", 2.45, 8.545, 15.734], ["Al", 4.809, 2.388, 15.901], ["Al", 2.402, 6.166, 16.976], ["Al", 2.4, 3.007, 17.093], ["Cu", 1.216, 0.716, 17.332], ["Cu", 3.611, 0.707, 17.346], ["Al", 4.809, 7.959, 17.553], ["Al", 4.789, 4.805, 17.648], ["Al", 4.799, 2.374, 18.869], ["Al", 2.416, 8.657, 18.966], ["Cu", 6.001, 6.425, 19.193], ["Cu", 3.604, 6.428, 19.212], ["Al", 2.399, 4.196, 19.488], ["Al", 2.398, 0.981, 19.573], ["Al", 4.798, 8.055, 20.761], ["Al", 4.801, 4.87, 20.842], ["Cu", 3.599, 2.625, 21.102], ["Cu", 1.2, 2.628, 21.105], ["Al", 4.802, 0.381, 21.37], ["Al", 2.403, 6.679, 21.443], ["Al", 2.402, 4.265, 22.656], ["Al", 2.402, 1.06, 22.735], ["Cu", 3.601, 8.311, 23.008], ["Cu", 6.003, 8.309, 23.001], ["Al", 4.803, 6.071, 23.271], ["Al", 4.801, 2.876, 23.345]], "upper_crystal": {"fills_the_heights_above_A": 23.948, "vectors_A": [[-4.7997, 0.0, 0.0], [2.3999, -9.4891, 0.0], [2.3999, -3.7956, 1.8978]], "atoms_A": [["Cu", 1.202, 0.716, 17.306], ["Cu", -1.198, 0.716, 17.306], ["Al", 2.402, 4.167, 19.464], ["Al", 0.002, -0.837, 18.944], ["Al", 2.402, 0.976, 19.548], ["Al", 0.002, 2.354, 18.859]]}}, "notes_on_the_results": {"doubts": ["Its disturbed atoms lie in separate layers, or spread over more than 9 Å, so it may include a fault beside the named boundary, and its values are those of the whole."]}, "run_times": ["r²SCAN relaxation between two leads, in our DFT code (114 atoms): 16 s on one H200.", "r²SCAN relaxation of a bicrystal and its third vector, in our DFT code, 4 runs (84 to 169 atoms): 10 to 13 s each on one H100.", "r²SCAN relaxation between two leads, in our DFT code, 2 runs (115 to 229 atoms): 14 to 15 s each on one H100.", "r²SCAN transmission in our DFT code, 2 runs (162 to 325 atoms): 82 to 327 s each on one H100.", "PBEsol transmission in our DFT code, 2 runs (162 to 325 atoms): 83 to 281 s each on one H100.", "LAK transmission in our DFT code, 2 runs (162 to 325 atoms): 117 to 433 s each on one H100.", "r²SCAN transmission in our DFT code (163 atoms): 2,094 s on 32 vCPUs (AMD EPYC 9755).", "PBEsol transmission in our DFT code (163 atoms): 1,856 s on 32 vCPUs (AMD EPYC 9755).", "LAK transmission in our DFT code (163 atoms): 2,760 s on 32 vCPUs (AMD EPYC 9755)."]}